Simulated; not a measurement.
{"formula": "YPt2Sn", "space_group": "Cmcm", "property": "plasma frequency and Fermi velocity", "method": {"name": "r²SCAN", "program": "The DFT code and BoltzTraP2 26.3.1", "known_error": "In our tests on 28 metals, its plasma frequencies missed the measured ones by 13% in the median and were mostly too high, most of all in the magnets Fe and FeSn, at 1.7 and 2.6 times the measured."}, "notes": ["BoltzTraP2 interpolated the bands from 228 irreducible k-points. The sums over the Fermi surface are at 300 K, without spin–orbit coupling. The plasma frequency is Drude's, unscreened. All electrons are taken to have one mean free path λ, which isn't calculated. Correlations that make electrons heavier are left out."], "caution": "The crystal's structure or ground state is in some doubt; see the notes after the results.", "structure": {"cell": {"a": 3.799, "b": 11.64, "c": 7.297}, "sites": [["Y", "4c", 0, 0.0361, 0.25], ["Pt", "8f", 0, 0.3799, 0.0531], ["Sn", "4c", 0, 0.7599, 0.25]], "relaxed_in": "r²SCAN", "starting_structure": "a calculated one from the Alexandria database"}, "values": {"plasma_frequency_eV": 3.85, "rms_fermi_velocity_1e5_m_per_s": 6.1, "resistivity_times_mean_free_path_1e-16_ohm_m2": 21.4, "lowest_plasma_frequency_eV": 3.01, "highest_plasma_frequency_eV": 5.02, "resistivity_times_mean_free_path_along_best_axis_1e-16_ohm_m2": 13.2, "resistivity_times_mean_free_path_along_worst_axis_1e-16_ohm_m2": 34.0}, "ground_state": {"method": "r²SCAN", "program": "dft", "energy_above_hull_meV_per_atom": 48, "magnetic_order": "none"}, "notes_on_the_results": {"notes": ["The plasma frequency is 5.02 eV along a, 3.17 along c and 3.01 along b, with a root mean square of 3.85. On their own k-mesh, these sums have 0.31 states per eV and atom at the Fermi level.", "The resistivity times λ is 13.2 × 10⁻¹⁶ Ω m² along a, 28.8 along c and 34.0 along b, with a harmonic mean of 21.4.", "The remaining notes are on the crystal's structure and ground state.", "The crystal lies 48 meV per atom above another structure of this formula, one from the Materials Project in space group P6_3/mmc."]}, "run_times": {"this_property": ["r²SCAN single point with band energies (8 atoms, 288 k-points, bands at 99 k-points): 16 s on 4 vCPUs (AMD EPYC).", "r²SCAN single point with band energies, 2 runs (8 atoms, 288 k-points): 10 s (bands at 228 k-points) and 23 s (bands at 320 k-points) on 16 vCPUs (Intel Xeon).", "BoltzTraP2, band interpolation and Boltzmann transport, 2 runs (8 atoms, 6 bands): 7 s (228 irreducible k-points) and 8 s (99 irreducible k-points) on 4 vCPUs (AMD EPYC).", "Together these used 11 vCPU-minutes."]}}